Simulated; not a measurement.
{"formula": "ScInSnF6", "space_group": "P3m1", "property": "electronic permittivity and Born charges", "method": {"name": "HSE06 perturbation theory, with the ions held, on the structure from r²SCAN+rVV10", "program": "dft", "known_error": "In our tests of HSE06 on 19 crystals without moments, the electronic permittivity was typically 2% from the measured one, and at worst 35% too low."}, "notes": ["The indices and the reflectance, at normal incidence, hold well below the gap and above the vibrations, and the polarisability is by Clausius and Mossotti's relation. A single permittivity is a mean over directions, and the single index and the reflectance follow from the mean electronic permittivity. The principal indices are listed lowest first, and the birefringence is their spread.", "Tensors have x along a and y in the plane of a and b, and a Born tensor is that of the atom at its site's listed position, with a row for each direction of the field. An element's sites are numbered in the structure's order.", "The structure's stability wasn't tested in HSE06.", "The values leave out spin–orbit coupling.", "The remaining notes are on the crystal's structure and ground state.", "The gap of a halide in r²SCAN+rVV10 is typically 25 to 35% too narrow, by our tests.", "With spin–orbit coupling a gap in r²SCAN+rVV10 is usually too narrow, so it needn't be nearer the real one than the gap without."], "values": {"electronic_permittivity": 2.98, "refractive_index": 1.73, "principal_refractive_indices": [1.674, 1.752, 1.752], "birefringence": 0.078, "reflectance_below_the_gap": 0.071, "electronic_polarisability_Å3_per_formula_unit": 14.1, "electronic_permittivity_tensor": [[3.07, 0, 0], [0, 3.07, 0], [0, 0, 2.8]], "born_charges_e": [{"site": "Sc", "mean": 3.88, "tensor": [[4.36, 0, 0], [0, 4.36, 0], [0, 0, 2.9]]}, {"site": "In", "mean": 1.87, "tensor": [[1.74, 0, 0], [0, 1.74, 0], [0, 0, 2.15]]}, {"site": "Sn", "mean": 2.89, "tensor": [[3.01, 0, 0], [0, 3.01, 0], [0, 0, 2.64]]}, {"site": "F1", "mean": -1.47, "tensor": [[-1.71, 0.31, 0.82], [0.31, -1.35, -0.47], [0.62, -0.36, -1.35]]}, {"site": "F2", "mean": -1.41, "tensor": [[-1.72, 0.38, -0.31], [0.38, -1.28, 0.18], [-0.16, 0.09, -1.22]]}]}, "structure": {"cell": {"a": 5.982, "c": 4.807}, "sites": [["Sc", "1a", 0, 0, 0], ["In", "1b", "1/3", "2/3", 0.4443], ["Sn", "1c", "2/3", "1/3", 0.9313], ["F", "3d", 0.1602, 0.8398, 0.7777], ["F", "3d", 0.8257, 0.1743, 0.2154]], "relaxed_in": "r²SCAN+rVV10", "starting_structure": "a calculated one from the Alexandria database"}, "ground_state": {"method": "r²SCAN+rVV10", "program": "dft", "energy_above_hull_meV_per_atom": 104, "magnetic_order": "none"}, "notes_on_the_results": {"notes": ["The remaining notes are on the crystal's structure and ground state.", "The crystal's relaxation began in space group P3 with 9 atoms in the primitive cell, and ended within 0.03 Å of the higher symmetry of space group P3m1."]}, "run_times": {"this_property": ["HSE06 single point (9 atoms, 18 k-points): 9 s on 16 vCPUs (Intel Xeon).", "HSE06 DFPT permittivity and Born charges with their ground state (9 atoms, 18 k-points, further k-points of its own for the field's response): 28 s on 16 vCPUs (Intel Xeon).", "Together these used 9.9 vCPU-minutes."]}}